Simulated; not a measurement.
{"material": "amorphous In₇₆Ga₁₈Zn₆ oxide", "nominal_atomic_percent": {"Ga": 7.29, "In": 30.77, "O": 59.51, "Zn": 2.43}, "how_its_cells_were_made": "The learned potential PET-MAD-S 1.6 cooled 6 melts of about 100 atoms (starting temperature 3000 to 3800 K) at 67 to 220 K/ps, with its pressure corrected to DFT's, to 45% of their starting temperature, and then to 300 K in a few ps. VASP, in r²SCAN+rVV10 without spin, then relaxed each glass's atoms and volume at 0 K. Springs kept the hot anions from pairing. So fast a quench leaves more disorder than a real glass has, and the composition may really crystallise or unmix.", "cell": "Number 5 of 6. One cell's values scatter about the glass's.", "atoms_in_the_cell": {"Ga": 7, "In": 31, "O": 59, "Zn": 2}, "structure": {"method": "A learned potential's quench, last relaxed in r²SCAN+rVV10 by our DFT code.", "cubic_cell_side_angstrom": 10.879, "positions_angstrom": {"Ga": [[7.51, 4.77, 9.5], [1.77, 3.89, 1.18], [0.39, 5.64, 6.06], [9.46, 8.9, 0.25], [6.0, 3.73, 5.11], [9.23, 9.35, 4.97], [2.27, 5.27, 9.25]], "In": [[9.28, 0.28, 8.98], [4.57, 3.49, 10.34], [1.41, 9.74, 3.5], [2.1, 6.95, 1.22], [6.81, 0.26, 10.81], [6.57, 9.55, 6.95], [7.42, 7.89, 2.13], [5.06, 5.82, 7.37], [8.04, 6.28, 5.0], [10.1, 5.84, 10.48], [9.24, 3.29, 7.05], [10.42, 6.64, 2.86], [10.15, 1.22, 1.09], [3.88, 0.02, 5.23], [4.13, 9.67, 0.96], [8.1, 3.97, 1.98], [4.96, 2.47, 2.56], [0.63, 0.49, 6.74], [9.7, 7.95, 8.08], [4.61, 7.85, 4.18], [0.74, 2.31, 3.98], [5.22, 5.65, 2.0], [8.45, 1.85, 4.34], [6.3, 1.99, 7.66], [1.39, 9.39, 9.78], [3.87, 0.14, 8.88], [2.51, 7.86, 6.83], [6.59, 7.8, 9.72], [2.9, 2.83, 6.9], [2.75, 5.17, 4.31], [6.3, 10.57, 3.32]], "O": [[3.83, 6.55, 5.66], [7.56, 0.28, 7.8], [10.69, 9.93, 8.05], [8.92, 7.92, 3.85], [10.84, 7.8, 9.96], [8.53, 1.34, 10.64], [10.23, 2.06, 5.48], [5.36, 1.66, 9.57], [0.78, 8.25, 2.24], [8.61, 4.45, 0.08], [7.43, 2.64, 5.96], [8.92, 5.27, 3.35], [0.72, 0.72, 2.59], [2.16, 1.34, 5.36], [0.92, 6.3, 4.42], [4.92, 0.31, 7.08], [5.46, 9.7, 10.12], [5.69, 0.72, 1.59], [8.43, 8.44, 6.41], [0.52, 4.75, 9.19], [5.9, 3.9, 1.13], [9.5, 2.47, 2.62], [0.54, 7.16, 7.09], [6.56, 5.3, 5.99], [0.82, 2.51, 0.34], [9.2, 7.26, 1.11], [2.11, 1.3, 8.09], [2.99, 3.59, 8.92], [2.85, 9.06, 5.01], [6.94, 3.1, 3.48], [3.2, 6.4, 8.23], [8.36, 9.08, 9.55], [5.69, 5.04, 9.28], [10.62, 10.36, 10.84], [9.52, 5.18, 6.25], [4.87, 3.39, 6.65], [0.55, 5.47, 1.28], [8.4, 6.38, 9.06], [2.92, 5.14, 0.21], [4.6, 4.21, 3.83], [2.75, 0.03, 10.64], [1.78, 3.75, 3.04], [5.2, 1.27, 4.27], [0.04, 10.03, 5.11], [5.66, 9.43, 5.09], [5.84, 7.8, 7.81], [8.03, 9.77, 1.33], [3.5, 6.58, 2.75], [6.37, 6.64, 3.53], [1.67, 4.25, 5.99], [3.18, 10.56, 2.66], [10.4, 1.91, 8.14], [8.12, 10.7, 4.33], [2.91, 8.27, 10.86], [2.62, 9.48, 8.08], [7.77, 3.29, 8.49], [5.43, 8.88, 2.44], [6.29, 6.88, 0.64], [3.4, 2.68, 1.14]], "Zn": [[2.31, 1.04, 1.35], [1.0, 2.65, 9.27]]}}, "density": {"method": "The volume that VASP's r²SCAN+rVV10 gave after the learned potential's quench.", "known_error": "It was 4% from the measured density (root mean square) in 45 oxide glasses and dense films.", "g_per_cm3": 6.61}, "thermal_conductivity": {"method": "Calculated by the harmonic theory of Allen and Feldman, in r²SCAN+rVV10 without spin, by our plane-wave PAW DFT code. That relaxed the cell's atoms again at its volume, to 0.003 eV/Å, and found its force constants by perturbation theory, at 500 eV and Γ. They were interpolated to 4×4×4 wavevectors, with the long-ranged forces of the Born charges. A mode's diffusivity sums its couplings to the others by the heat flux, and we gave that sum's delta function a Gaussian's standard deviation of 1 meV, which is four spacings of the lower half of the modes. The modes have Bose–Einstein statistics, and the structure is frozen at every temperature. Anharmonicity, the long free paths of sound waves, any electrons' heat and a film's interfaces are left out.", "known_error": "It usually reads low, and it failed its check on films. For about 55 bulk oxide glasses at room temperature, it gave a median 0.8 of the measured value, and 0.65 to 1.1 for eight in ten. About a quarter of those were measured as diffusivities, which we multiplied by our own heat capacities. For 19 oxide and nitride films the median was 0.8 too, but that range was 0.5 to 1.6, and it predicted the changes between one laboratory's films no better than assuming none. In–Zn and In–Ga–Zn oxides read 0.45 to 0.75, and no oxide of Hf or Zr could be checked. Other temperatures are nearly unchecked, and the cold values can be much lower still, as Si₃N₄'s was at 100 K.", "at_300_k_w_per_m_k": 0.777, "along_x_y_and_z_at_300_k_w_per_m_k": [0.807, 0.73, 0.795], "by_temperature_w_per_m_k": {"100 K": 0.44, "150 K": 0.576, "200 K": 0.669, "250 K": 0.733, "300 K": 0.777, "400 K": 0.831, "500 K": 0.859, "600 K": 0.876}}, "dielectric_response": {"method": "Perturbation theory in r²SCAN+rVV10 by our DFT code, on a shifted 2×2×2 mesh, with the ions' part from the harmonic modes at Γ. One soft mode can dominate that part in a cell.", "known_error": "These weren't themselves checked against measurements. In 356 oxide cells both constants were a median 2% above those of a method in VASP, whose static constant erred by about 25% against measured oxides. That one was 1.6 to 1.8 times too high for five of nine films with much La or Zr, and only 0.4 to 0.6 of the four highest measured constants, those of Nb₂O₅, SrTa₂O₆, LaLuO₃ and a bismuth borate.", "electronic_dielectric_constant": 4.34, "static_dielectric_constant": 14.9, "mean_born_charges_e": {"Ga": 2.92, "In": 3.25, "O": -2.13, "Zn": 2.21}}, "notes_on_the_results": {"remarks": ["1 of the 6 melts showed Bragg peaks at first, and ended amorphous only when cooled again, faster."]}, "run_times": ["r²SCAN+rVV10 relaxation, perturbation theory with a field and Allen–Feldman sums in our DFT code (99 atoms): 639 s on 16 vCPUs (AMD EPYC)."]}